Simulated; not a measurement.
{"formula": "CoPt3", "space_group": "Pm-3m", "property": "dilute substitutional solute", "of": {"solute": "Cu"}, "method": {"name": "r²SCAN supercell, relaxed in a fixed cell and corrected for its strain", "program": "dft", "known_error": "In pure non-magnetic metals, plain r²SCAN missed 22 measured heats of solution by 0.13 eV on average and up to 0.5, 32 changes of volume by 0.6 Å³ and up to 3.8, with transition metals' the worst, and 18 bindings with a vacancy by 0.07 eV and up to 0.2, and all three heats at saturation were 0.3 to 0.7 eV too high; no compound was checked; no magnet was checked in this functional."}, "notes": ["One atom of Cu took the place of one of Co or Pt in a ferromagnetic supercell of 48 atoms that repeats every 9.5 Å, and the atoms were relaxed in the fixed cell. Each of two unlike sites was calculated.", "The values leave out spin–orbit coupling.", "The remaining notes are on the crystal's structure and ground state.", "r²SCAN can give a metal moments that are too large, or that the real one lacks, and can choose the wrong order."], "values": {"replaces": "Co", "heat_of_solution_from_its_element_eV": -0.47, "chemical_potential_of_the_replaced_atom_for_that_heat_from_its_element_eV": -0.44, "heat_of_solution_at_saturation_eV": 0.0, "change_of_volume_Å3_per_solute_atom": -0.7}, "structure": {"cell": {"a": 3.871}, "sites": [["Co", "1a", 0, 0, 0], ["Pt", "3c", 0, 0.5, 0.5]], "relaxed_in": "r²SCAN", "starting_structure": "a measured one from the Crystallography Open Database"}, "ground_state": {"method": "r²SCAN", "program": "dft", "energy_above_hull_meV_per_atom": 0, "magnetic_order": "ferromagnetic"}, "notes_on_the_results": {"notes": ["Its heat of solution on Co is −0.47 eV, counted from fcc Cu (space group Fm-3m), so dissolving it gives off heat. That is for the growth of the host that favours the solute most, with a chemical potential, counted from the element at 0 K, of −0.44 eV for Co, in equilibrium with solid Co₂Pt₇ (structure by analogy). The heat would be 0.11 eV on Pt, in the growth that favours each. So those differences needn't be site preferences. The Cu prefers the site of Co to that of Pt by 0.63 eV where the host is grown poorest in Co, and the site of Co to that of Pt by 0.44 eV where it is poorest in Pt. At saturation the heat on Co is 0.00 eV, with chemical potentials, counted from the elements at 0 K, of −0.33 eV for Cu and −0.30 eV for Co, in equilibrium with solid Pt₃Cu from Alexandria. That heat depends on how stable solid Pt₃Cu really is, for which only a predicted structure was used. With little or no cost even then, it may dissolve far beyond the dilute limit, or form a compound that isn't listed.", "With the Cu on Co, relaxing moves the nearest atoms: 12 Pt by 0.01 Å outwards. The Cu stays on the site, and as nearest neighbours has 12 Pt at 2.74 Å. By the cell's stress and the host's bulk modulus, each atom of Cu would shrink the crystal by 0.7 Å³, or 5% of a mean atom's volume. The Cu has next to no moment. It changes the crystal's net moment by −3.07 μB.", "On Pt the Cu would change the volume by −3.2 Å³, and has 8 Pt at 2.70 Å and 4 Co at 2.73 Å.", "No site between the atoms was calculated. Each cell was relaxed again after the Cu had been pushed 0.3 Å off its place, so that no symmetry could hold it. That gained no more than 0.02 eV. A lower form may still have been missed. Zero-point motion and the entropy of vibrations are left out."]}, "run_times": {"this_property": ["Choice of a supercell: 3 s on 16 vCPUs (AMD EPYC).", "r²SCAN single point (4 atoms, 2,592 k-points, spin-polarised): 38 s on 4 vCPUs (AMD EPYC).", "r²SCAN single point, 2 runs (4 atoms, 2,592 k-points, spin-polarised): 53 to 72 s each on 4 vCPUs (AMD EPYC).", "r²SCAN single point, 6 runs (48 atoms, spin-polarised): from 49 s (3×3×3 k-mesh) to 10 min (6×6×6 k-mesh) on 16 vCPUs (AMD EPYC), summing to 20 min.", "r²SCAN relaxation in a fixed cell, 6 runs (48 atoms, 3×3×3 k-mesh, spin-polarised): from 58 s (3 steps) to 3.6 min (5 steps) on 16 vCPUs (AMD EPYC), summing to 13 min.", "Together these used 9.1 vCPU-hours.", "Its runs, timed or not, include those on the perfect crystal, but not any shared ones behind its elements' energies and its competing phases."]}}